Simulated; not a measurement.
{"formula": "Cu2Zn3Ga", "space_group": "C2/m", "property": "optical response and colour of a metal", "method": {"name": "r²SCAN", "program": "dft", "known_error": "In our tests on 21 metals, its reflectance near 633 nm missed the measured one by 4 percentage points in the median, but by 19 to 28 in copper, TiN and AuAl₂, and in an earlier test by 38 in VN."}, "notes": ["The spectrum is that of independent particles, without local fields or spin–orbit coupling. The free electrons' damping isn't calculated, but taken as 0.1 eV. The transitions between bands are smeared by 0.1 eV, and their lifetimes, which would smooth peaks and dips, are left out.", "A reflectance is a flat surface's at normal incidence, and the colour is that of its mirror reflection in daylight. They and ε are means over polarisations. The film is free-standing and has that mean ε, and the sunlight is AM1.5G. The sphere is far smaller than the wavelength, and a value for a range is a mean over photon energy. The dip is the lowest clear local minimum from 390 to 750 nm, and its place is only rough.", "r²SCAN puts the filled d bands of Cu too high, so any transitions from them begin too low, in a true metal by some tenths of an eV.", "The lowest plasmon is taken as the first energy at which ε₁ rises through zero with an ε₂ under 2, or under 5 if that zero is sharp. The strongest peak of energy loss can lie far higher. Over 8 eV ε₁ often grazes zero, so the plasmon can be many eV wide, and another zero could have counted. Its energy hasn't been tested against measurement."], "values": {"unscreened_plasma_energy_of_free_electrons_eV": 7.4, "least_unscreened_plasma_energy_over_polarisations_eV": 6.14, "polarisation_of_plasmon_and_onset": "in the direction in which the crystal conducts best", "lowest_plasmon_eV": 13.6, "interband_onset_eV": null, "reflectance_percent": {"450 nm": 65, "550 nm": 65, "633 nm": 63, "650 nm": 62}, "permittivity_at_633_nm": {"ε1": -6.4, "ε2": 27}, "dip_in_reflectance": {"wavelength_nm": 670, "reflectance_percent": 62}, "interband_ε2": {"0.5 eV": 57, "0.75 eV": 45, "1 eV": 36, "1.25 eV": 26, "1.5 eV": 22, "2 eV": 27, "3 eV": 18, "5 eV": 4.9}, "plasmonic_quality_−ε1/ε2_at_633_nm": 0.24, "colour_CIELAB": {"L*": 84, "a*": -1, "b*": -1, "C*": 1}, "sunlight_absorbed_by_an_opaque_piece_percent": 28, "daylight_through_a_10_nm_film_percent": 16, "width_of_hyperbolic_range_eV": 0.0, "absorption_of_a_small_sphere_in_water_um2_per_um3": {"400 to 700 nm": 11, "700 to 1350 nm": 3.8}, "mean_interband_ε2_from_800_to_2500_nm": 36}, "structure": {"cell": {"a": 12.241, "b": 4.146, "c": 6.478, "beta": 96.1}, "sites": [["Cu", "4i", 0.045, 0, 0.1836], ["Cu", "4i", 0.2605, 0, 0.3202], ["Zn", "4i", 0.1045, 0, 0.5668], ["Zn", "4i", 0.1929, 0, 0.937], ["Zn", "4i", 0.4316, 0, 0.143], ["Ga", "4i", 0.3589, 0, 0.6848]], "relaxed_in": "r²SCAN", "starting_structure": "a calculated one from the Alexandria database"}, "ground_state": {"method": "r²SCAN", "program": "dft", "energy_above_hull_meV_per_atom": 45, "magnetic_order": "none"}, "notes_on_the_results": {"notes": ["The free electrons' plasma energy is 7.40 eV (8.6 along b, 7.3 along c and 6.1 perpendicular to the bc plane). The plasmon is given for light polarised in the direction in which the crystal conducts best. With the transitions between bands, the lowest plasmon lies at 13.60 eV, where that polarisation's ε₁ rises through zero and ε₂, with the free electrons' part, is 0.83.", "Up to 8 eV, the mean ε₂ of the transitions between bands has a local peak of 26 at 2.0 eV. For light polarised in the direction in which the crystal conducts best, the ε₂ of the transitions between bands is already over 1 at 0.3 eV, the lowest energy that is looked at, so no onset is given. A clear window, in which it stays under 1 just above the plasmon, is looked for only where the plasmon lies under 5 eV.", "At 633 nm, depending on the polarisation, the reflectance runs from 59 to 66%, a contrast of 6 points by the unrounded values.", "The absorption of a small sphere of it in water has no strong, clear peak between 0.5 and 5 eV, but rises to 95 μm² per μm³ by 5 eV. The sphere's plasmon needs ε₁ near −3.5 and a small ε₂."]}, "run_times": {"this_property": ["r²SCAN single point with independent-particle optics (12 atoms, 432 k-points, 141 bands, k·p interpolation between the k-points): 65 s on 16 vCPUs (AMD EPYC)."]}}